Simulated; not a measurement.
{"formula": "Ag2P2O7", "space_group": "C2/m", "property": "refractive index and optical absorption", "method": {"name": "r²SCAN by independent particles, moved to HSE06's gap, without excitons, local fields, phonons or spin–orbit coupling", "program": "dft", "known_error": "We have no test on magnets, and in our tests on 54 other crystals with direct gaps over 1.2 eV, it missed the refractive index measured below the gap by 3% on average."}, "notes": ["The onsets share the error of HSE06's gap. We have no test on such magnets, and in our tests on 44 magnetic insulators of 3d metals HSE06 missed the measured gap by 0.7 eV on average.", "The remaining notes are on the crystal's structure and ground state.", "r²SCAN can choose the wrong magnetic order, or give one to a crystal that really has none."], "caution": "Some of these results are doubtful; see the notes after them.", "structure": {"cell": {"a": 7.205, "b": 8.866, "c": 4.581, "beta": 107.91}, "sites": [["Ag", "4g", 0, 0.3053, 0], ["P", "4i", 0.1974, 0, 0.4163], ["O", "2c", 0, 0, 0.5], ["O", "4i", 0.3638, 0, 0.7247], ["O", "8j", 0.207, 0.1434, 0.2423]], "relaxed_in": "r²SCAN", "starting_structure": "a guess, made by putting other elements into another crystal's structure, and relaxing or resizing it with learned potentials"}, "values": {"refractive_index_at_long_wavelengths": 2.32, "electronic_permittivity": 5.38, "refractive_index_at_589_nm": 3.66, "refractive_index_at_589_nm_by_polarisation": {"at 26° from a": 1.84, "at 44° from c": 3.46, "along b": 4.99}, "birefringence_at_long_wavelengths": 1.009, "birefringence_at_589_nm": 3.15, "abbe_number": null, "onset_of_direct_absorption_at_1_per_μm_eV": 2.17, "onset_above_band_gap_eV": 0.07, "onset_of_direct_absorption_at_10_per_μm_eV": 2.21, "direct_absorption_at_589_nm_per_μm": 0, "efficiency_of_an_ideal_solar_cell_0.5_μm_thick_by_direct_absorption_percent": 19.0}, "ground_state": {"method": "r²SCAN", "program": "dft", "energy_above_hull_meV_per_atom": 9, "magnetic_order": "antiferromagnetic"}, "notes_on_the_results": {"notes": ["Every transition is moved up by 1.38 eV, which makes the least direct gap 2.11 eV, as in HSE06. That is also its band gap, to within 0.02 eV.", "The transition across r²SCAN's least direct gap is forbidden or nearly so: its Kane energy 2|p|²/m is under 0.01 eV. No transition at that point up to 3.0 eV higher has a mean Kane energy of 1 eV. But absorption is strong just above that gap, so the transition across the least direct gap doesn't describe the edge.", "The polarisations' onsets lie close together: their spread, from where one reaches 1 per μm to where all do, is 0.05 eV.", "Up to 9 eV, the mean ε₂, smoothed by 0.1 eV, has peaks of 16 at 2.3 eV, 4.2 at 3.3 eV and 0.73 at 6.3 eV.", "The mean index doesn't rise from 656 nm to 486, where it is 2.97 and 1.34, so it has no Abbe number.", "Sunlight (AM1.5G) offers 12.6 mA/cm² above the band gap of 2.09 eV, of which a film 500 nm thick on a mirror, with no reflection at its front, absorbs 11.6. With only the radiative loss of a perfect absorber with that gap, a film's efficiency would be 19.0%. That is as uncertain as the absorption near the edge.", "The shift exceeds the gap that it corrects, so the strength of the absorption near the edge is uncertain. Where that absorption is strong, the index is uncertain too, even at long wavelengths. In a magnet one shift for all transitions is crude, and those within an ion's own shell, which colour many such crystals, are missing. Local fields, which are strong in a molecule or a molecular ion, would lower the index most along its bonds, and can halve the birefringence.", "The remaining notes are on the crystal's structure and ground state.", "The crystal's relaxation began in space group C2/c with 22 atoms in the primitive cell, and ended within 0.03 Å of the higher symmetry of space group C2/m.", "The crystal lies 9 meV per atom above another structure of this formula, one built by analogy with a form of Pd₂P₂O₇, in space group C2/c.", "Without a U, the gap in r²SCAN of a compound with moments on an open d shell can be several times too narrow."]}, "run_times": {"this_property": ["HSE06 single point with band energies (22 atoms, 45 k-points, bands at 10 k-points, spin-polarised): 46 s on 16 vCPUs (AMD EPYC).", "r²SCAN single point with independent-particle optics (22 atoms, 144 k-points, 152 bands, k·p interpolation between the k-points, spin-polarised): 83 s on 16 vCPUs (AMD EPYC).", "r²SCAN single point with independent-particle optics (22 atoms, 144 k-points, 1 k-point for the optics, 28 empty bands, spin-polarised): 24 s on 16 vCPUs (AMD EPYC).", "Together these used 41 vCPU-minutes."]}}